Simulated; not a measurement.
{"material": "amorphous Ga₀.₆Y₀.₄O₁.₅ on SiGe", "family": "amorphous insulators on silicon, germanium and other cubic channels", "design": {"channel": "SiGe", "host": "Ga", "guest": "Y", "share": 0.4, "nitrogen": 0}, "what": "one cell of amorphous Ga₀.₆Y₀.₄O₁.₅", "formula": "Ga26Y18O66", "method": "Quenched from the melt with the learned potential PET-MAD, which also gave the vibrations, and relaxed with its cell in r²SCAN (our DFT code). The gap with vibrations is from one snapshot, so its difference from the gap at rest is noisy. A gap is at Γ. It passes over one filled level for every 20 anions, and up to as many empty ones that are spread over fewer than ten atoms. The optical permittivity is from r²SCAN in VASP.", "check_against_measurements": {"summary": "This method failed its check, against internal photoemission from one group on 12 channels and photoemission from seven groups on silicon. Between channels, a change in the insulator's conduction edge over the channel's valence edge was 0.68 eV off (root mean square), where 0.5 was allowed and predicting no change gives 0.70. A change of insulator was 0.69 eV off for electrons, against 0.64, and 0.87 for holes, against 0.92. Without silica, both were about twice as far off as predicting no change. Against internal photoemission, the conduction edges of insulators other than silica lay 0.5 eV too low on silicon, on average, and 0.5 eV too high on germanium. Barriers for holes were 0.7 eV too high on average, and Al₂O₃'s and HfO₂'s on silicon 0.9 to 2.3 eV too high. Nine of the alloy channels weren't compared, SiGe among them. The channel's gap, which the barrier for electrons subtracts, is unchecked, as are the density, the permittivity and the bonds.", "properties": {}}, "caveats": ["By our own rule, a cell is partly crystallised if its cations' strongest Bragg peak is over half a perfect crystal's. Glassy ones have 0.15 to 0.4 of it, and some lie between.", "The hybrid's gaps of these glasses can miss those of real films by about 2 eV either way. Silica's is 9.9 eV against a measured 8.9 (Afanas'ev and Stesmans, 2000)."], "quench_ps": 14.7, "partly_crystallised": false, "density_g_cm3": 4.901, "optical_permittivity_zz": 3.478, "gap_ev": {"r2scan": 3.19, "hse06": 4.264, "dielectric_dependent_pbe0": 5.359, "dielectric_dependent_pbe0_with_vibrations": 5.17}, "cations": {"Ga": {"anions_around": 4.192, "median_bond_angstrom": 1.865}, "Y": {"anions_around": 6.389, "median_bond_angstrom": 2.304}}, "largest_force_left_ev_angstrom": 0.039, "structure_from_learned_potential": {"lattice_angstrom": [[11.514, 0.0, 0.0], [0.0, 11.514, 0.0], [0.0, 0.0, 11.514]], "sites_fractional": [["O", 0.6449, 0.8512, 0.741], ["Ga", 0.8753, 0.1249, 0.5027], ["O", 0.6101, 0.9018, 0.5111], ["O", 0.2154, 0.6957, 0.8827], ["Ga", 0.308, 0.4609, 0.0722], ["O", 0.6721, 0.783, 0.07], ["Ga", 0.3043, 0.3062, 0.3412], ["O", 0.9941, 0.4225, 0.1982], ["O", 0.8684, 0.8878, 0.1812], ["Ga", 0.2939, 0.5411, 0.3406], ["O", 0.8438, 0.9921, 0.6], ["Y", 0.7411, 0.782, 0.898], ["O", 0.7699, 0.0711, 0.3782], ["Y", 0.2015, 0.4872, 0.826], ["O", 0.8778, 0.7892, 0.4295], ["O", 0.6232, 0.3317, 0.8715], ["O", 0.8281, 0.2903, 0.7765], ["Y", 0.9696, 0.5433, 0.0471], ["Ga", 0.5843, 0.1947, 0.0752], ["O", 0.3425, 0.6713, 0.2721], ["O", 0.6385, 0.7348, 0.2935], ["Ga", 0.1178, 0.238, 0.6422], ["Ga", 0.2848, 0.9517, 0.6834], ["O", 0.6897, 0.6546, 0.5439], ["Y", 0.7506, 0.8906, 0.3384], ["O", 0.3372, 0.0626, 0.7873], ["O", 0.4954, 0.131, 0.9607], ["O", 0.8282, 0.5456, 0.6981], ["Ga", 0.722, 0.6702, 0.1665], ["Ga", 0.6642, 0.5692, 0.7075], ["O", 0.1495, 0.5535, 0.4066], ["O", 0.9951, 0.142, 0.6443], ["Y", 0.8854, 0.0535, 0.0714], ["O", 0.5486, 0.4963, 0.3743], ["O", 0.9397, 0.5701, 0.4805], ["Y", 0.4767, 0.7665, 0.1313], ["O", 0.2856, 0.8256, 0.0976], ["Y", 0.4371, 0.5156, 0.5824], ["O", 0.6665, 0.0812, 0.7402], ["Ga", 0.418, 0.0591, 0.2259], ["O", 0.1682, 0.5266, 0.0267], ["Ga", 0.0776, 0.2863, 0.1779], ["Ga", 0.3786, 0.1286, 0.513], ["O", 0.5932, 0.4405, 0.6417], ["O", 0.723, 0.3407, 0.2767], ["O", 0.0042, 0.0582, 0.4278], ["O", 0.1376, 0.8945, 0.6906], ["Y", 0.0566, 0.7506, 0.7867], ["Ga", 0.5301, 0.7941, 0.6071], ["O", 0.9178, 0.771, 0.6643], ["O", 0.1131, 0.5951, 0.6872], ["O", 0.4089, 0.8516, 0.7099], ["O", 0.8355, 0.9524, 0.9109], ["Ga", 0.5993, 0.4376, 0.2349], ["Y", 0.5128, 0.9848, 0.8385], ["O", 0.444, 0.9077, 0.2626], ["O", 0.0398, 0.3823, 0.6189], ["O", 0.4885, 0.8341, 0.946], ["O", 0.7384, 0.1806, 0.0323], ["O", 0.1255, 0.798, 0.4208], ["O", 0.3594, 0.5221, 0.7493], ["O", 0.2209, 0.1868, 0.5236], ["Y", 0.6394, 0.1987, 0.3862], ["Ga", 0.8504, 0.339, 0.1832], ["O", 0.0642, 0.9505, 0.0622], ["O", 0.329, 0.9784, 0.5272], ["Ga", 0.9172, 0.4176, 0.7266], ["Ga", 0.8478, 0.6702, 0.5619], ["Ga", 0.5908, 0.6456, 0.4143], ["O", 0.1608, 0.2437, 0.306], ["O", 0.1534, 0.2735, 0.0379], ["O", 0.331, 0.4192, 0.4498], ["O", 0.0791, 0.7027, 0.14], ["O", 0.5238, 0.6568, 0.6886], ["O", 0.389, 0.6041, 0.0282], ["Ga", 0.6931, 0.9598, 0.6328], ["Y", 0.6436, 0.2663, 0.682], ["Ga", 0.1467, 0.1043, 0.386], ["Y", 0.8671, 0.0852, 0.7785], ["O", 0.6482, 0.6035, 0.8681], ["O", 0.9351, 0.7232, 0.9504], ["O", 0.9571, 0.1638, 0.9265], ["Y", 0.0085, 0.6733, 0.3306], ["O", 0.6139, 0.5575, 0.1312], ["O", 0.5702, 0.1135, 0.2129], ["O", 0.3037, 0.4217, 0.2248], ["O", 0.7654, 0.2366, 0.5356], ["O", 0.311, 0.0805, 0.1041], ["Ga", 0.2183, 0.6902, 0.0473], ["Ga", 0.7683, 0.3027, 0.9298], ["Ga", 0.9738, 0.814, 0.0849], ["Y", 0.3157, 0.1877, 0.9378], ["O", 0.3941, 0.1732, 0.3508], ["O", 0.2177, 0.9918, 0.2971], ["O", 0.0049, 0.4306, 0.869], ["O", 0.1752, 0.2719, 0.7937], ["O", 0.5158, 0.1921, 0.5515], ["O", 0.3577, 0.377, 0.9482], ["Ga", 0.0569, 0.2794, 0.9091], ["Ga", 0.077, 0.5266, 0.5472], ["O", 0.8681, 0.6274, 0.1901], ["O", 0.8217, 0.4081, 0.0369], ["Ga", 0.2063, 0.9599, 0.1343], ["Y", 0.0107, 0.8927, 0.5362], ["Y", 0.4094, 0.701, 0.8361], ["Y", 0.5445, 0.4706, 0.9649], ["O", 0.4523, 0.7066, 0.4832], ["Y", 0.311, 0.8309, 0.3835], ["O", 0.9391, 0.203, 0.1841], ["O", 0.5327, 0.3434, 0.1205]]}, "structure_after_r2scan": {"lattice_angstrom": [[11.615, -0.035, 0.165], [-0.035, 11.551, -0.341], [0.165, -0.341, 11.297]], "sites_fractional": [["O", 0.6476, 0.8506, 0.7454], ["Ga", 0.8537, 0.12, 0.4705], ["O", 0.6139, 0.8938, 0.5132], ["O", 0.2167, 0.6923, 0.8851], ["Ga", 0.3132, 0.4666, 0.0712], ["O", 0.6748, 0.7796, 0.0596], ["Ga", 0.3046, 0.3055, 0.334], ["O", 0.9947, 0.4351, 0.2088], ["O", 0.8648, 0.8907, 0.1833], ["Ga", 0.2961, 0.5406, 0.3424], ["O", 0.8364, 0.9998, 0.5808], ["Y", 0.7564, 0.7803, 0.8867], ["O", 0.7569, 0.0699, 0.3477], ["Y", 0.2069, 0.4825, 0.8262], ["O", 0.8857, 0.7868, 0.4382], ["O", 0.6394, 0.3269, 0.8792], ["O", 0.8342, 0.2854, 0.766], ["Y", 0.9729, 0.5452, 0.0496], ["Ga", 0.5819, 0.2039, 0.0674], ["O", 0.3383, 0.6666, 0.2676], ["O", 0.6411, 0.7391, 0.2922], ["Ga", 0.1124, 0.2237, 0.6485], ["Ga", 0.2851, 0.9475, 0.6854], ["O", 0.6992, 0.645, 0.5383], ["Y", 0.7574, 0.8827, 0.3505], ["O", 0.3353, 0.0617, 0.7908], ["O", 0.4893, 0.1394, 0.9557], ["O", 0.831, 0.5483, 0.7058], ["Ga", 0.725, 0.674, 0.1571], ["Ga", 0.6672, 0.5695, 0.6988], ["O", 0.1504, 0.5495, 0.4064], ["O", 0.0297, 0.0958, 0.6771], ["Y", 0.8752, 0.057, 0.0847], ["O", 0.5452, 0.5026, 0.3749], ["O", 0.9431, 0.5653, 0.4843], ["Y", 0.481, 0.7689, 0.1286], ["O", 0.2831, 0.8254, 0.1123], ["Y", 0.4482, 0.5058, 0.5756], ["O", 0.6672, 0.0807, 0.7447], ["Ga", 0.4173, 0.0595, 0.2176], ["O", 0.1726, 0.5273, 0.032], ["Ga", 0.0747, 0.2965, 0.1857], ["Ga", 0.374, 0.1284, 0.5128], ["O", 0.5976, 0.433, 0.6458], ["O", 0.7165, 0.3467, 0.278], ["O", 0.9987, 0.0681, 0.4303], ["O", 0.1467, 0.8753, 0.6903], ["Y", 0.0626, 0.7391, 0.7841], ["Ga", 0.523, 0.7943, 0.6052], ["O", 0.9136, 0.7814, 0.6774], ["O", 0.1097, 0.5757, 0.6882], ["O", 0.4082, 0.8501, 0.7144], ["O", 0.8419, 0.9545, 0.9128], ["Ga", 0.6001, 0.4428, 0.2307], ["Y", 0.5096, 0.9825, 0.8438], ["O", 0.445, 0.9144, 0.2626], ["O", 0.0313, 0.3616, 0.6104], ["O", 0.4792, 0.8397, 0.9528], ["O", 0.7354, 0.1794, 0.0351], ["O", 0.1246, 0.802, 0.4238], ["O", 0.3612, 0.5216, 0.7435], ["O", 0.2179, 0.1839, 0.5237], ["Y", 0.6268, 0.2035, 0.3768], ["Ga", 0.8514, 0.3501, 0.1923], ["O", 0.0616, 0.9552, 0.0659], ["O", 0.3324, 0.977, 0.5294], ["Ga", 0.9166, 0.4182, 0.7269], ["Ga", 0.8538, 0.675, 0.5639], ["Ga", 0.594, 0.6518, 0.4132], ["O", 0.1582, 0.2487, 0.3079], ["O", 0.1472, 0.2748, 0.0397], ["O", 0.3306, 0.4207, 0.4477], ["O", 0.0764, 0.7082, 0.1432], ["O", 0.5264, 0.6559, 0.6784], ["O", 0.3938, 0.6056, 0.0241], ["Ga", 0.6946, 0.9558, 0.6373], ["Y", 0.6464, 0.261, 0.6853], ["Ga", 0.141, 0.113, 0.3855], ["Y", 0.8713, 0.0811, 0.7804], ["O", 0.639, 0.6089, 0.8619], ["O", 0.9397, 0.7207, 0.9508], ["O", 0.9373, 0.1849, 0.9353], ["Y", 0.0142, 0.6682, 0.3353], ["O", 0.6176, 0.5583, 0.1271], ["O", 0.5628, 0.1224, 0.2025], ["O", 0.3013, 0.4177, 0.2204], ["O", 0.7577, 0.2351, 0.5228], ["O", 0.3072, 0.0807, 0.1031], ["Ga", 0.2182, 0.6909, 0.0522], ["Ga", 0.785, 0.2938, 0.9336], ["Ga", 0.9758, 0.8176, 0.0882], ["Y", 0.311, 0.1904, 0.9397], ["O", 0.3909, 0.1743, 0.3502], ["O", 0.2119, 0.9942, 0.3009], ["O", 0.0054, 0.4328, 0.8697], ["O", 0.1739, 0.2756, 0.7951], ["O", 0.51, 0.1954, 0.5512], ["O", 0.3602, 0.3778, 0.9409], ["Ga", 0.0537, 0.2836, 0.9114], ["Ga", 0.0746, 0.5067, 0.5424], ["O", 0.8661, 0.6332, 0.1938], ["O", 0.829, 0.4086, 0.0437], ["Ga", 0.2025, 0.9623, 0.1353], ["Y", 0.0157, 0.906, 0.549], ["Y", 0.4138, 0.6973, 0.836], ["Y", 0.5486, 0.4705, 0.9575], ["O", 0.4517, 0.7107, 0.4764], ["Y", 0.306, 0.8338, 0.376], ["O", 0.9363, 0.2136, 0.1956], ["O", 0.5261, 0.3499, 0.1187]]}, "run_times": ["r²SCAN and HSE06 on the channel's crystal in our DFT code (8 atoms): 40 s on 16 vCPUs (AMD EPYC).", "melt, quench and vibrations of the glass with PET-MAD, 6 runs (110 atoms): 1,584 to 2,793 s each on 4 vCPUs (AMD EPYC).", "r²SCAN relaxation of the glass in our DFT code, 6 runs (110 atoms): 148 to 642 s each on 16 vCPUs (AMD EPYC).", "levels of the glass in our DFT code, once with HSE06 and twice with dielectric-dependent PBE0, 6 runs (110 atoms): 291 to 576 s each on 16 vCPUs (AMD EPYC).", "melt and quench of the insulator on the channel with PET-MAD, 10 runs (234 atoms): 599 to 1,434 s each on 16 vCPUs (AMD EPYC, Intel Xeon).", "r²SCAN relaxation of the stack in our DFT code, 10 runs (234 atoms): 164 to 559 s each on 16 vCPUs (AMD EPYC, Intel Xeon)."]}